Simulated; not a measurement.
{"formula": "Ni2VO3(PO4)", "space_group": "Cm", "property": "dielectric response", "method": {"name": "r²SCAN+U (U = 2.4 eV on Ni and 1 eV on V) finite displacements for the vibrations and the Born charges, by forces and Berry phases, and HSE06 perturbation theory for the electronic permittivity, at 0 K, in its magnetic order", "program": "dft", "known_error": "In our tests of this method on magnetic insulators in which HSE06 gave a value, most of them with a U, the electronic permittivity was typically 5% from the measured one (12 crystals, whose mean errors reached 10%), and the static one typically 7% (15, many measured at room temperature, whose mean errors reached 21%)."}, "notes": ["Perturbation theory here doesn't take r²SCAN with spin, so the electronic permittivity is HSE06's, on the same structure.", "The indices and the reflectance, at normal incidence, hold well below the gap and above the vibrations, and the polarisability is by Clausius and Mossotti's relation. A single permittivity is a mean over directions, and the single index and the reflectance follow from the mean electronic permittivity. The principal indices are listed lowest first, and the birefringence is their spread.", "Tensors have x along a and y in the plane of a and b, and a Born tensor is that of the atom at its site's listed position, with a row for each direction of the field. An element's sites are numbered in the structure's order.", "The listed frequencies are harmonic, at Γ and transverse, with each degenerate set given once. Stability away from Γ wasn't calculated.", "The static permittivity is for a cell that keeps its shape, so it leaves out any part from a piezoelectric strain.", "The remaining notes are on the crystal's structure and ground state.", "In our tests on oxides of divalent Mn or Ni, the gap in r²SCAN with a U was mostly too narrow, by up to 1.8 eV.", "r²SCAN+U can choose the wrong magnetic order, or give one to a crystal that really has none."], "structure": {"cell": {"a": 6.29, "b": 8.38, "c": 4.728, "beta": 102.01}, "sites": [["Ni", "4b", 0, 0.1858, 0], ["V", "2a", 0.2584, 0, 0.5961], ["P", "2a", 0.7313, 0, 0.4045], ["O", "2a", 0.1291, 0, 0.2392], ["O", "2a", 0.5309, 0, 0.5425], ["O", "2a", 0.9213, 0, 0.6756], ["O", "4b", 0.2335, 0.3485, 0.2237], ["O", "4b", 0.2624, 0.1729, 0.7867]], "relaxed_in": "r²SCAN+U (U = 2.4 eV on Ni and 1 eV on V)", "starting_structure": "a calculated one from the Open Quantum Materials Database"}, "values": {"static_permittivity": 10.6, "electronic_permittivity": 3.98, "ionic_permittivity": 6.65, "refractive_index": 2.0, "principal_refractive_indices": [1.977, 1.983, 2.026], "birefringence": 0.049, "reflectance_below_the_gap": 0.11, "electronic_polarisability_Å3_per_formula_unit": 14.5, "static_permittivity_tensor": [[12.8, 0, -1.96], [0, 9.14, 0], [-1.96, 0, 9.93]], "electronic_permittivity_tensor": [[3.93, 0, 0], [0, 3.91, 0], [0, 0, 4.11]], "born_charges_e": [{"site": "Ni", "mean": 2.43, "tensor": [[2.39, -0.06, -0.06], [-0.46, 2.38, 0.05], [0.01, -0.26, 2.51]]}, {"site": "V", "mean": 4.78, "tensor": [[5.23, 0, -0.05], [0, 4.3, 0], [-0.39, 0, 4.8]]}, {"site": "P", "mean": 4.42, "tensor": [[5.25, 0, -0.47], [0, 3.93, 0], [-0.08, 0, 4.07]]}, {"site": "O1", "mean": -1.9, "tensor": [[-1.32, 0, -0.8], [0, -0.91, 0], [-0.76, 0, -3.46]]}, {"site": "O2", "mean": -2.4, "tensor": [[-5.03, 0, 1.18], [0, -0.91, 0], [1.14, 0, -1.26]]}, {"site": "O3", "mean": -2.09, "tensor": [[-2.51, 0, -0.72], [0, -1.47, 0], [-0.56, 0, -2.28]]}, {"site": "O4", "mean": -1.91, "tensor": [[-1.78, 0.09, 0.28], [0.01, -2.21, -0.79], [0.11, -0.87, -1.75]]}, {"site": "O5", "mean": -1.92, "tensor": [[-1.42, 0.06, 0.22], [0.02, -2.64, -1.42], [0.22, -1.44, -1.7]]}], "infrared_active_frequencies_cm-1": [131, 152, 170, 171, 184, 190, 216, 217, 239, 268, 292, 319, 341, 344, 375, 388, 410, 431, 447, 494, 538, 551, 652, 810, 811, 819, 940, 1004, 1047, 1081], "permittivity_that_each_adds": [0.5, 0.17, 0.09, 0.15, 0.28, 0.01, 0.51, 0.02, 1.07, 0.39, 0.43, 0.25, 0.0, 0.88, 0.0, 0.28, 0.01, 0.02, 0.05, 0.0, 0.03, 0.07, 0.02, 0.39, 0.17, 0.35, 0.12, 0.07, 0.1, 0.19], "other_optical_frequencies_cm-1": [], "highest_polar_longitudinal_frequency_cm-1": 1189}, "ground_state": {"method": "r²SCAN+U", "program": "dft", "energy_above_hull_meV_per_atom": 20, "magnetic_order": "antiferromagnetic"}, "notes_on_the_results": {"notes": ["Of the 6.65 that the ions add to the mean permittivity, 1.07 comes from the vibration at 239 cm⁻¹ (kinetic energy 54% O, 31% Ni and 12% P) and 0.88 from that at 344 cm⁻¹ (53% O, 32% V and 13% Ni). The lowest vibration that adds 0.1 or more is at 131 cm⁻¹ (78% O and 18% Ni), and adds 0.50. The polar vibrations' mean frequency, weighted by what each adds and taken over inverse squares, is 248 cm⁻¹.", "The lowest optical vibration's kinetic energy is 78% O and 18% Ni, and the highest one's 84% O and 16% P.", "For comparison, the crystal was relaxed again and calculated wholly in PBEsol, with a U of 6.2 eV on Ni and 2.4 eV on V. Its volume there is 0.2% larger. Its gap on the k-mesh is then 2.56 eV. That gives a mean electronic permittivity of 4.47 and a static one of 11.6, with the lowest vibration at 134 cm⁻¹. That relaxation, and any run in PBEsol with phonons or Berry phases, count in this record's times, but not in its values."]}, "run_times": {"this_property": ["r²SCAN+U finite-difference Γ-point phonons with their ground state (22 atoms, 60 k-points, spin-polarised): 14 min on 16 vCPUs (Intel Xeon).", "r²SCAN+U single point with Berry-phase polarisation, 39 runs (22 atoms, 120 k-points, spin-polarised): 21 s to 1.9 min each on 16 vCPUs, summing to 32 min.", "HSE06 single point (22 atoms, 20 k-points, spin-polarised): 57 s on 16 vCPUs (Intel Xeon).", "HSE06 DFPT permittivity and Born charges with their ground state (22 atoms, 20 k-points, further k-points of its own for the field's response, spin-polarised): 5.2 min on 32 vCPUs (Intel Xeon).", "PBEsol+U single point (22 atoms, 40 k-points, spin-polarised): 21 s on 4 vCPUs (AMD EPYC).", "PBEsol+U single point (22 atoms, 144 k-points, spin-polarised): 18 s on 16 vCPUs (AMD EPYC).", "PBEsol+U relaxation (22 atoms, 40 k-points, spin-polarised, 6 steps): 17 s on 16 vCPUs (AMD EPYC).", "PBEsol+U single point with band energies, 3 runs (22 atoms, 144 k-points, spin-polarised): from 20 s (bands at 20 k-points) to 39 s (bands at 110 k-points) on 16 vCPUs (AMD EPYC), summing to 86 s.", "PBEsol+U DFPT Γ-point phonons, permittivity and Born charges with their ground state (22 atoms, 60 k-points, further k-points of its own for the field's response, spin-polarised): 3.7 min on 16 vCPUs (Intel Xeon).", "Together these used 17 vCPU-hours."]}}